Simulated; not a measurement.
{"formula": "Li2Ag4P6O18·2H2O", "space_group": "P-1", "property": "band gap under pressure", "method": {"name": "r²SCAN, from cells of slightly less and more volume with the shape and atoms relaxed, at 0 K", "program": "dft", "known_error": "In our tests of r²SCAN on nine mostly stiff crystals without moments, the gap's dE/d ln V was on average 1.0 eV from the measured one and its dE/dP 7 meV per GPa, though a soft crystal's error per GPa can be many times that."}, "notes": ["The remaining notes are on the crystal's structure and ground state.", "r²SCAN puts Cu's and Ag's filled d levels too high, so such a compound's gap is typically 0.8 to 1.5 eV too narrow, and can close."], "caution": "Some of these results are doubtful; see the notes after them.", "values": {"gap_slope_with_pressure_meV_per_GPa": null, "gap_slope_with_log_volume_eV": null, "least_direct_gap_slope_with_log_volume_eV": null, "hydrostatic_bulk_modulus_GPa": 44.4}, "structure": {"cell": {"a": 7.591, "b": 7.606, "c": 8.398, "alpha": 72.83, "beta": 74.16, "gamma": 71.95}, "sites": [["Li", "2i", 0.0925, 0.2916, 0.334], ["Ag", "2i", 0.3459, 0.5638, 0.4027], ["Ag", "2i", 0.419, 0.3012, 0.9851], ["H", "2i", 0.2259, 0.0144, 0.1746], ["H", "2i", 0.3783, 0.9953, 0.2673], ["P", "2i", 0.0999, 0.7131, 0.0938], ["P", "2i", 0.2607, 0.7581, 0.7319], ["P", "2i", 0.2635, 0.1731, 0.6726], ["O", "2i", 0.0969, 0.789, 0.8941], ["O", "2i", 0.1121, 0.1709, 0.8475], ["O", "2i", 0.1192, 0.505, 0.1467], ["O", "2i", 0.17, 0.7319, 0.6066], ["O", "2i", 0.1755, 0.2966, 0.5267], ["O", "2i", 0.237, 0.7899, 0.1356], ["O", "2i", 0.2749, 0.0919, 0.2183], ["O", "2i", 0.3196, 0.955, 0.6623], ["O", "2i", 0.43, 0.6105, 0.7867], ["O", "2i", 0.4351, 0.2085, 0.6994]], "relaxed_in": "r²SCAN", "starting_structure": "a calculated one from the Materials Project"}, "ground_state": {"method": "r²SCAN", "program": "dft", "energy_above_hull_meV_per_atom": 15, "band_gap_eV": 2.93, "magnetic_order": "none"}, "notes_on_the_results": {"notes": ["With 2% less and more volume (steps of 0.02 in ln V), and the shape and atoms relaxed, the pressure changes by +0.92 and −0.86 GPa, which is a bulk modulus of 44.4 GPa. Each 1% of volume changes a by 0.49%, b by 0.21% and c by 0.22%, and the angles too.", "The r²SCAN gap changes by +23 meV when squeezed and by −4 meV when stretched. Those make no single slope. The squeezed side alone gives a dE/d ln V of −1.15 eV and the stretched side −0.19, and neither counts as a result.", "The least direct gap changes by +24 meV when squeezed and by −7 meV when stretched. Those make no single slope. The squeezed side alone gives a dE/d ln V of −1.18 eV and the stretched side −0.33, and neither counts as a result."]}, "run_times": {"this_property": ["r²SCAN relaxation in a fixed cell, 11 runs (36 atoms, 100 k-points): from 55 s (6 steps) to 1.9 min (11 steps) on 16 vCPUs (AMD EPYC), summing to 15 min.", "r²SCAN single point with band energies, 3 runs (36 atoms, 3×3×3 k-mesh, bands at 53 k-points): 16 s each on 16 vCPUs (AMD EPYC), summing to 48 s.", "Together these used 4.3 vCPU-hours."]}}